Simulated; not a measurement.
{"formula": "In2Se2S", "space_group": "C2/m", "property": "dielectric response", "method": {"name": "r²SCAN perturbation theory for the field, and r²SCAN+rVV10 finite displacements for the vibrations, at 0 K", "program": "dft", "known_error": "In our tests against measurements, in r²SCAN, electronic permittivities of main-group and closed-shell compounds were typically 4% too high (65 crystals), and static ones under 20 were 4% off (85, mostly measured at room temperature)."}, "notes": ["The indices and the reflectance, at normal incidence, hold well below the gap and above the vibrations, and the polarisability is by Clausius and Mossotti's relation. A single permittivity is a mean over directions, and the single index and the reflectance follow from the mean electronic permittivity. The principal indices are listed lowest first, and the birefringence is their spread.", "Tensors have x along a and y in the plane of a and b, and a Born tensor is that of the atom at its site's listed position, with a row for each direction of the field. An element's sites are numbered in the structure's order.", "The listed frequencies are harmonic, at Γ and transverse, with each degenerate set given once. Stability away from Γ wasn't calculated.", "The remaining notes are on the crystal's structure and ground state.", "The gap in r²SCAN+rVV10 is typically 20 to 30% too narrow, by our tests."], "caution": "The crystal's structure or ground state is in some doubt; see the notes after the results.", "values": {"static_permittivity": 12.3, "electronic_permittivity": 6.89, "ionic_permittivity": 5.38, "refractive_index": 2.62, "principal_refractive_indices": [2.436, 2.678, 2.75], "birefringence": 0.313, "reflectance_below_the_gap": 0.201, "electronic_polarisability_Å3_per_formula_unit": 21.4, "static_permittivity_tensor": [[8.48, 0, -1.15], [0, 15.2, 0], [-1.15, 0, 13.2]], "electronic_permittivity_tensor": [[6.01, 0, -0.33], [0, 7.17, 0], [-0.33, 0, 7.49]], "born_charges_e": [{"site": "In1", "mean": 2.8, "tensor": [[1.84, 0, -0.26], [0, 2.87, 0], [-0.48, 0, 3.69]]}, {"site": "In2", "mean": 3.45, "tensor": [[3.0, 0, -0.42], [0, 4.03, 0], [0.05, 0, 3.31]]}, {"site": "Se1", "mean": -1.96, "tensor": [[-1.05, 0, -0.42], [0, -2.23, 0], [-0.45, 0, -2.61]]}, {"site": "Se2", "mean": -1.93, "tensor": [[-1.07, 0, 0.14], [0, -2.58, 0], [0.38, 0, -2.14]]}, {"site": "S", "mean": -2.35, "tensor": [[-2.72, 0, 0.96], [0, -2.1, 0], [0.5, 0, -2.25]]}], "infrared_active_frequencies_cm-1": [60, 62, 106, 112, 137, 158, 164, 199, 202, 204, 240, 295], "permittivity_that_each_adds": [0.0, 0.06, 0.8, 0.21, 0.48, 1.58, 0.39, 0.83, 0.29, 0.03, 0.19, 0.52], "other_optical_frequencies_cm-1": [23, 37, 56, 58, 82, 85, 106, 138, 167, 179, 198, 201, 222, 243, 321], "highest_polar_longitudinal_frequency_cm-1": 331}, "structure": {"cell": {"a": 20.118, "b": 3.967, "c": 6.797, "beta": 88.14}, "sites": [["In", "4i", 0.1189, 0, 0.4444], ["In", "4i", 0.3357, 0, -0.0011], ["Se", "4i", 0.1009, 0, 0.8141], ["Se", "4i", 0.4396, 0, 0.7226], ["S", "4i", 0.2209, 0, 0.2099]], "relaxed_in": "r²SCAN+rVV10", "starting_structure": "a calculated one from the Alexandria database"}, "ground_state": {"method": "r²SCAN+rVV10", "program": "dft", "energy_above_hull_meV_per_atom": 45, "magnetic_order": "none"}, "notes_on_the_results": {"notes": ["Light that passes straight through the layers has indices of 2.678 and 2.728, which differ by 0.050.", "For a field straight across the layers the static permittivity is 8.56. Of the 5.38 that the ions add to the mean permittivity, 1.58 comes from the vibration at 158 cm⁻¹ (kinetic energy 50% Se and 44% In), 0.83 from that at 199 cm⁻¹ (53% S, 36% In and 11% Se) and 0.80 from that at 106 cm⁻¹ (81% S and 18% Se). The polar vibrations' mean frequency, weighted by what each adds and taken over inverse squares, is 152 cm⁻¹. That leaves out those under 106 cm⁻¹, which together add only 0.06.", "The lowest optical vibration's kinetic energy is 56% In and 41% Se, and the highest one's 93% S.", "The structure's symmetry forbids piezoelectricity.", "The remaining notes are on the crystal's structure and ground state.", "The crystal's relaxation moved far from the starting structure."]}, "run_times": {"this_property": ["r²SCAN+rVV10 finite-difference Γ-point phonons with their ground state (10 atoms, 60 k-points): 65 s on 16 vCPUs (AMD EPYC).", "r²SCAN DFPT permittivity and Born charges with their ground state (10 atoms, 60 k-points, further k-points of its own for the field's response): 71 s on 16 vCPUs (AMD EPYC).", "Together these used 36 vCPU-minutes."]}}